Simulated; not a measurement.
{"formula": "BaZr2F10", "space_group": "C2/c", "property": "shifts of the vibrations at Γ with pressure", "method": {"name": "harmonic modes at Γ, from force constants by perturbation theory in r²SCAN, in cells with 2% less and more volume, with the shape and atoms relaxed", "program": "The DFT code, with our own scripts for the modes and their slopes", "known_error": "In our tests on 14 insulators without moments, half of 62 measured slopes, all under 10 cm⁻¹ per GPa, were met within 0.4, and nine in ten within 1.1."}, "notes": ["A Grüneisen parameter is −d ln ν/d ln V, and a slope is that times the frequency over the bulk modulus, both at zero pressure and 0 K.", "Under 50 cm⁻¹ neither a Grüneisen parameter nor a slope counts as a value, since a small error in the forces can change them much.", "In our tests, two codes' Grüneisen parameters differed by up to 0.15 for lines above 170 cm⁻¹, and mostly by up to 0.4 for those from 90 to 150, and none under 90 was compared. For a line near 90 cm⁻¹ that pressure softens fast, they were −5.9 and −4.4.", "Polar modes are taken at their transverse frequencies.", "The cell's angles change too, so the axes' changes needn't add up to the volume's.", "The remaining notes are on the crystal's structure and ground state.", "The gap of a halide in r²SCAN is typically 25 to 35% too narrow, by our tests."], "caution": "Some of these results are doubtful; see the notes after them.", "values": {"highest_mode_slope_cm-1_per_GPa": 5.0, "highest_mode_gruneisen_parameter": 0.32, "least_gruneisen_parameter_of_modes_from_50_cm-1": -1.1, "modes": [{"frequency_cm-1": 33, "symmetry": "Bg", "allowed_in": "Raman", "gruneisen_parameter": null, "slope_cm-1_per_GPa": null, "kinetic_energy_and_motion": "F 83%, Zr 16%"}, {"frequency_cm-1": 68, "symmetry": "Ag", "allowed_in": "Raman", "gruneisen_parameter": 2.7, "slope_cm-1_per_GPa": 4.6, "kinetic_energy_and_motion": "Ba 71%, F 20%"}, {"frequency_cm-1": 70, "symmetry": "Bu", "allowed_in": "infrared", "gruneisen_parameter": 1.1, "slope_cm-1_per_GPa": 2.1, "kinetic_energy_and_motion": "F 69%, Zr 20%"}, {"frequency_cm-1": 72, "symmetry": "Bg", "allowed_in": "Raman", "gruneisen_parameter": 1.0, "slope_cm-1_per_GPa": 1.9, "kinetic_energy_and_motion": "Ba 61%, F 25%"}, {"frequency_cm-1": 74, "symmetry": "Bu", "allowed_in": "infrared", "gruneisen_parameter": -0.9, "slope_cm-1_per_GPa": -1.7, "kinetic_energy_and_motion": "F 52%, Ba 42%"}, {"frequency_cm-1": 81, "symmetry": "Bg", "allowed_in": "Raman", "gruneisen_parameter": 0.3, "slope_cm-1_per_GPa": 0.7, "kinetic_energy_and_motion": "Ba 58%, F 41%"}, {"frequency_cm-1": 85, "symmetry": "Bu", "allowed_in": "infrared", "gruneisen_parameter": -1.1, "slope_cm-1_per_GPa": -2.3, "kinetic_energy_and_motion": "F 93%"}, {"frequency_cm-1": 85, "symmetry": "Bg", "allowed_in": "Raman", "gruneisen_parameter": 1.1, "slope_cm-1_per_GPa": 2.5, "kinetic_energy_and_motion": "F 47%, Ba 36%, Zr 16%"}, {"frequency_cm-1": 86, "symmetry": "Ag", "allowed_in": "Raman", "gruneisen_parameter": 0.7, "slope_cm-1_per_GPa": 1.6, "kinetic_energy_and_motion": "F 89%"}, {"frequency_cm-1": 92, "symmetry": "Au", "allowed_in": "infrared", "gruneisen_parameter": 2.0, "slope_cm-1_per_GPa": 4.8, "kinetic_energy_and_motion": "F 81%, Ba 18%"}, {"frequency_cm-1": 94, "symmetry": "Bg", "allowed_in": "Raman", "gruneisen_parameter": -0.8, "slope_cm-1_per_GPa": -1.9, "kinetic_energy_and_motion": "F 72%"}, {"frequency_cm-1": 98, "symmetry": "Bu", "allowed_in": "infrared", "gruneisen_parameter": 1.8, "slope_cm-1_per_GPa": 4.5, "kinetic_energy_and_motion": "F 43%, Ba 34%, Zr 23%"}, {"frequency_cm-1": 100, "symmetry": "Au", "allowed_in": "infrared", "gruneisen_parameter": 1.1, "slope_cm-1_per_GPa": 2.8, "kinetic_energy_and_motion": "F 57%, Ba 27%, Zr 16%"}, {"frequency_cm-1": 102, "symmetry": "Ag", "allowed_in": "Raman", "gruneisen_parameter": 0.1, "slope_cm-1_per_GPa": 0.2, "kinetic_energy_and_motion": "F 85%"}, {"frequency_cm-1": 110, "symmetry": "Au", "allowed_in": "infrared", "gruneisen_parameter": 0.7, "slope_cm-1_per_GPa": 2.0, "kinetic_energy_and_motion": "F 71%, Zr 17%"}, {"frequency_cm-1": 115, "symmetry": "Bu", "allowed_in": "infrared", "gruneisen_parameter": 0.8, "slope_cm-1_per_GPa": 2.5, "kinetic_energy_and_motion": "Ba 44%, F 41%"}, {"frequency_cm-1": 118, "symmetry": "Ag", "allowed_in": "Raman", "gruneisen_parameter": 0.0, "slope_cm-1_per_GPa": 0.1, "kinetic_energy_and_motion": "F 64%, Ba 20%, Zr 17%"}, {"frequency_cm-1": 119, "symmetry": "Bg", "allowed_in": "Raman", "gruneisen_parameter": 1.0, "slope_cm-1_per_GPa": 3.1, "kinetic_energy_and_motion": "F 67%, Zr 25%"}, {"frequency_cm-1": 129, "symmetry": "Au", "allowed_in": "infrared", "gruneisen_parameter": 0.5, "slope_cm-1_per_GPa": 1.6, "kinetic_energy_and_motion": "F 87%"}, {"frequency_cm-1": 133, "symmetry": "Bu", "allowed_in": "infrared", "gruneisen_parameter": 0.9, "slope_cm-1_per_GPa": 3.2, "kinetic_energy_and_motion": "F 84%"}, {"frequency_cm-1": 138, "symmetry": "Ag", "allowed_in": "Raman", "gruneisen_parameter": 0.6, "slope_cm-1_per_GPa": 2.0, "kinetic_energy_and_motion": "F 96%"}, {"frequency_cm-1": 141, "symmetry": "Au", "allowed_in": "infrared", "gruneisen_parameter": 0.5, "slope_cm-1_per_GPa": 1.9, "kinetic_energy_and_motion": "F 65%, Zr 22%"}, {"frequency_cm-1": 144, "symmetry": "Bg", "allowed_in": "Raman", "gruneisen_parameter": 1.9, "slope_cm-1_per_GPa": 7.0, "kinetic_energy_and_motion": "F 84%"}, {"frequency_cm-1": 152, "symmetry": "Bu", "allowed_in": "infrared", "gruneisen_parameter": 0.9, "slope_cm-1_per_GPa": 3.5, "kinetic_energy_and_motion": "F 88%"}, {"frequency_cm-1": 154, "symmetry": "Bg", "allowed_in": "Raman", "gruneisen_parameter": 1.2, "slope_cm-1_per_GPa": 4.8, "kinetic_energy_and_motion": "F 84%"}, {"frequency_cm-1": 165, "symmetry": "Ag", "allowed_in": "Raman", "gruneisen_parameter": 0.9, "slope_cm-1_per_GPa": 3.8, "kinetic_energy_and_motion": "F 84%"}, {"frequency_cm-1": 168, "symmetry": "Bg", "allowed_in": "Raman", "gruneisen_parameter": -0.2, "slope_cm-1_per_GPa": -0.9, "kinetic_energy_and_motion": "F 64%, Zr 36%"}, {"frequency_cm-1": 173, "symmetry": "Ag", "allowed_in": "Raman", "gruneisen_parameter": 0.39, "slope_cm-1_per_GPa": 1.7, "kinetic_energy_and_motion": "F 70%, Zr 30%"}, {"frequency_cm-1": 179, "symmetry": "Au", "allowed_in": "infrared", "gruneisen_parameter": 0.31, "slope_cm-1_per_GPa": 1.4, "kinetic_energy_and_motion": "F 74%, Zr 26%"}, {"frequency_cm-1": 186, "symmetry": "Bu", "allowed_in": "infrared", "gruneisen_parameter": -0.39, "slope_cm-1_per_GPa": -1.9, "kinetic_energy_and_motion": "F 88%"}, {"frequency_cm-1": 201, "symmetry": "Au", "allowed_in": "infrared", "gruneisen_parameter": 1.09, "slope_cm-1_per_GPa": 5.6, "kinetic_energy_and_motion": "F 94%"}, {"frequency_cm-1": 202, "symmetry": "Bg", "allowed_in": "Raman", "gruneisen_parameter": 0.42, "slope_cm-1_per_GPa": 2.2, "kinetic_energy_and_motion": "F 73%, Zr 25%"}, {"frequency_cm-1": 203, "symmetry": "Bu", "allowed_in": "infrared", "gruneisen_parameter": 0.28, "slope_cm-1_per_GPa": 1.4, "kinetic_energy_and_motion": "F 85%"}, {"frequency_cm-1": 204, "symmetry": "Ag", "allowed_in": "Raman", "gruneisen_parameter": 1.05, "slope_cm-1_per_GPa": 5.5, "kinetic_energy_and_motion": "F 70%, Zr 27%"}, {"frequency_cm-1": 210, "symmetry": "Bg", "allowed_in": "Raman", "gruneisen_parameter": 0.19, "slope_cm-1_per_GPa": 1.0, "kinetic_energy_and_motion": "F 81%, Zr 16%"}, {"frequency_cm-1": 213, "symmetry": "Au", "allowed_in": "infrared", "gruneisen_parameter": 1.42, "slope_cm-1_per_GPa": 7.7, "kinetic_energy_and_motion": "F 80%, Zr 20%"}, {"frequency_cm-1": 219, "symmetry": "Bg", "allowed_in": "Raman", "gruneisen_parameter": 0.7, "slope_cm-1_per_GPa": 3.9, "kinetic_energy_and_motion": "F 83%, Zr 16%"}, {"frequency_cm-1": 240, "symmetry": "Bu", "allowed_in": "infrared", "gruneisen_parameter": 0.23, "slope_cm-1_per_GPa": 1.4, "kinetic_energy_and_motion": "F 77%, Zr 21%"}, {"frequency_cm-1": 253, "symmetry": "Bu", "allowed_in": "infrared", "gruneisen_parameter": 0.77, "slope_cm-1_per_GPa": 5.0, "kinetic_energy_and_motion": "F 89%"}, {"frequency_cm-1": 255, "symmetry": "Au", "allowed_in": "infrared", "gruneisen_parameter": 0.27, "slope_cm-1_per_GPa": 1.8, "kinetic_energy_and_motion": "F 82%, Zr 18%"}, {"frequency_cm-1": 256, "symmetry": "Ag", "allowed_in": "Raman", "gruneisen_parameter": 0.91, "slope_cm-1_per_GPa": 6.0, "kinetic_energy_and_motion": "F 59%, Zr 41%"}, {"frequency_cm-1": 260, "symmetry": "Ag", "allowed_in": "Raman", "gruneisen_parameter": 0.55, "slope_cm-1_per_GPa": 3.6, "kinetic_energy_and_motion": "F 82%, Zr 18%"}, {"frequency_cm-1": 273, "symmetry": "Bg", "allowed_in": "Raman", "gruneisen_parameter": 0.67, "slope_cm-1_per_GPa": 4.7, "kinetic_energy_and_motion": "F 65%, Zr 35%"}, {"frequency_cm-1": 305, "symmetry": "Au", "allowed_in": "infrared", "gruneisen_parameter": 0.46, "slope_cm-1_per_GPa": 3.6, "kinetic_energy_and_motion": "F 86%"}, {"frequency_cm-1": 306, "symmetry": "Ag", "allowed_in": "Raman", "gruneisen_parameter": 0.84, "slope_cm-1_per_GPa": 6.6, "kinetic_energy_and_motion": "F 78%, Zr 22%"}, {"frequency_cm-1": 309, "symmetry": "Bg", "allowed_in": "Raman", "gruneisen_parameter": 0.49, "slope_cm-1_per_GPa": 3.9, "kinetic_energy_and_motion": "F 91%"}, {"frequency_cm-1": 318, "symmetry": "Bu", "allowed_in": "infrared", "gruneisen_parameter": 0.04, "slope_cm-1_per_GPa": 0.3, "kinetic_energy_and_motion": "F 93%"}, {"frequency_cm-1": 327, "symmetry": "Ag", "allowed_in": "Raman", "gruneisen_parameter": 0.35, "slope_cm-1_per_GPa": 2.9, "kinetic_energy_and_motion": "F 90%"}, {"frequency_cm-1": 332, "symmetry": "Bu", "allowed_in": "infrared", "gruneisen_parameter": 1.67, "slope_cm-1_per_GPa": 14.2, "kinetic_energy_and_motion": "F 85%, Zr 15%; stretches Zr–F"}, {"frequency_cm-1": 340, "symmetry": "Au", "allowed_in": "infrared", "gruneisen_parameter": 0.88, "slope_cm-1_per_GPa": 7.7, "kinetic_energy_and_motion": "F 78%, Zr 22%"}, {"frequency_cm-1": 343, "symmetry": "Ag", "allowed_in": "Raman", "gruneisen_parameter": 0.61, "slope_cm-1_per_GPa": 5.3, "kinetic_energy_and_motion": "F 78%, Zr 22%"}, {"frequency_cm-1": 349, "symmetry": "Au", "allowed_in": "infrared", "gruneisen_parameter": 0.1, "slope_cm-1_per_GPa": 0.9, "kinetic_energy_and_motion": "F 84%, Zr 16%"}, {"frequency_cm-1": 364, "symmetry": "Bu", "allowed_in": "infrared", "gruneisen_parameter": 0.26, "slope_cm-1_per_GPa": 2.4, "kinetic_energy_and_motion": "F 96%; stretches Zr–F"}, {"frequency_cm-1": 383, "symmetry": "Bg", "allowed_in": "Raman", "gruneisen_parameter": 0.76, "slope_cm-1_per_GPa": 7.4, "kinetic_energy_and_motion": "F 99%; stretches Zr–F"}, {"frequency_cm-1": 385, "symmetry": "Au", "allowed_in": "infrared", "gruneisen_parameter": 1.27, "slope_cm-1_per_GPa": 12.5, "kinetic_energy_and_motion": "F 93%"}, {"frequency_cm-1": 421, "symmetry": "Ag", "allowed_in": "Raman", "gruneisen_parameter": 0.64, "slope_cm-1_per_GPa": 6.9, "kinetic_energy_and_motion": "F 100%; stretches Zr–F"}, {"frequency_cm-1": 422, "symmetry": "Bg", "allowed_in": "Raman", "gruneisen_parameter": 0.07, "slope_cm-1_per_GPa": 0.8, "kinetic_energy_and_motion": "F 97%; stretches Zr–F"}, {"frequency_cm-1": 434, "symmetry": "Au", "allowed_in": "infrared", "gruneisen_parameter": 0.26, "slope_cm-1_per_GPa": 2.8, "kinetic_energy_and_motion": "F 81%, Zr 18%; stretches Zr–F"}, {"frequency_cm-1": 440, "symmetry": "Bu", "allowed_in": "infrared", "gruneisen_parameter": 0.84, "slope_cm-1_per_GPa": 9.5, "kinetic_energy_and_motion": "F 91%; stretches Zr–F"}, {"frequency_cm-1": 455, "symmetry": "Ag", "allowed_in": "Raman", "gruneisen_parameter": 0.38, "slope_cm-1_per_GPa": 4.4, "kinetic_energy_and_motion": "F 88%; stretches Zr–F"}, {"frequency_cm-1": 455, "symmetry": "Bu", "allowed_in": "infrared", "gruneisen_parameter": 0.58, "slope_cm-1_per_GPa": 6.8, "kinetic_energy_and_motion": "F 85%; stretches Zr–F"}, {"frequency_cm-1": 458, "symmetry": "Bg", "allowed_in": "Raman", "gruneisen_parameter": 0.69, "slope_cm-1_per_GPa": 8.1, "kinetic_energy_and_motion": "F 90%; stretches Zr–F"}, {"frequency_cm-1": 469, "symmetry": "Ag", "allowed_in": "Raman", "gruneisen_parameter": 0.31, "slope_cm-1_per_GPa": 3.7, "kinetic_energy_and_motion": "F 86%; stretches Zr–F"}, {"frequency_cm-1": 474, "symmetry": "Bg", "allowed_in": "Raman", "gruneisen_parameter": 0.9, "slope_cm-1_per_GPa": 10.9, "kinetic_energy_and_motion": "F 93%; stretches Zr–F"}, {"frequency_cm-1": 482, "symmetry": "Bu", "allowed_in": "infrared", "gruneisen_parameter": 0.79, "slope_cm-1_per_GPa": 9.8, "kinetic_energy_and_motion": "F 87%; stretches Zr–F"}, {"frequency_cm-1": 493, "symmetry": "Bg", "allowed_in": "Raman", "gruneisen_parameter": 0.53, "slope_cm-1_per_GPa": 6.7, "kinetic_energy_and_motion": "F 87%; stretches Zr–F"}, {"frequency_cm-1": 496, "symmetry": "Au", "allowed_in": "infrared", "gruneisen_parameter": 0.71, "slope_cm-1_per_GPa": 9.0, "kinetic_energy_and_motion": "F 81%, Zr 19%; stretches Zr–F"}, {"frequency_cm-1": 530, "symmetry": "Bu", "allowed_in": "infrared", "gruneisen_parameter": 0.46, "slope_cm-1_per_GPa": 6.2, "kinetic_energy_and_motion": "F 82%, Zr 18%; stretches Zr–F"}, {"frequency_cm-1": 534, "symmetry": "Bg", "allowed_in": "Raman", "gruneisen_parameter": 0.53, "slope_cm-1_per_GPa": 7.3, "kinetic_energy_and_motion": "F 80%, Zr 20%; stretches Zr–F"}, {"frequency_cm-1": 539, "symmetry": "Ag", "allowed_in": "Raman", "gruneisen_parameter": 0.47, "slope_cm-1_per_GPa": 6.6, "kinetic_energy_and_motion": "F 76%, Zr 24%; stretches Zr–F"}, {"frequency_cm-1": 547, "symmetry": "Au", "allowed_in": "infrared", "gruneisen_parameter": 0.22, "slope_cm-1_per_GPa": 3.1, "kinetic_energy_and_motion": "F 86%; stretches Zr–F"}, {"frequency_cm-1": 596, "symmetry": "Au", "allowed_in": "infrared", "gruneisen_parameter": 0.47, "slope_cm-1_per_GPa": 7.2, "kinetic_energy_and_motion": "F 82%, Zr 18%; stretches Zr–F"}, {"frequency_cm-1": 605, "symmetry": "Bu", "allowed_in": "infrared", "gruneisen_parameter": 0.45, "slope_cm-1_per_GPa": 7.0, "kinetic_energy_and_motion": "F 99%; stretches Zr–F"}, {"frequency_cm-1": 607, "symmetry": "Ag", "allowed_in": "Raman", "gruneisen_parameter": 0.28, "slope_cm-1_per_GPa": 4.3, "kinetic_energy_and_motion": "F 85%; stretches Zr–F"}, {"frequency_cm-1": 609, "symmetry": "Bg", "allowed_in": "Raman", "gruneisen_parameter": 0.32, "slope_cm-1_per_GPa": 5.0, "kinetic_energy_and_motion": "F 93%; stretches Zr–F"}], "bulk_modulus_GPa": 39, "percent_change_of_axes_for_1_percent_of_volume": {"a": 0.42, "b": 0.4, "c": 0.15}}, "structure": {"cell": {"a": 6.074, "b": 15.644, "c": 8.779, "beta": 106.65}, "sites": [["Ba", "4e", 0, 0.0699, 0.25], ["Zr", "8f", 0.1874, 0.3447, 0.0972], ["F", "4e", 0, 0.2988, 0.25], ["F", "4e", 0, 0.7987, 0.25], ["F", "8f", 0.1121, 0.3602, 0.5636], ["F", "8f", 0.1487, 0.2068, 0.0701], ["F", "8f", 0.194, 0.0552, 1.0001], ["F", "8f", 0.2412, 0.4328, 0.2663]], "relaxed_in": "r²SCAN", "starting_structure": "a measured one from the Crystallography Open Database"}, "ground_state": {"method": "r²SCAN", "program": "dft", "energy_above_hull_meV_per_atom": 14, "magnetic_order": "none"}, "notes_on_the_results": {"notes": ["In its harmonic spectrum, by frozen waves, a mode at Γ or on the zone's boundary is too soft, beside the calculation's noise, to be sure of its frequency or that it's real."]}, "run_times": {"this_property": ["r²SCAN relaxation in a fixed cell, 9 runs (26 atoms, 96 k-points): from 26 s (4 steps) to 39 s (6 steps) on 16 vCPUs, summing to 4.7 min.", "r²SCAN DFPT Γ-point phonons with their ground state, 3 runs (26 atoms, 24 k-points): 50 to 57 s each on 16 vCPUs (AMD EPYC), summing to 2.6 min.", "Together these used 2.0 vCPU-hours."]}}